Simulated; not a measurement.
{"material": "amorphous SiO₂/largely crystalline HfO₂ with an oxide layer of 50% Dy and 50% Po", "family": "dipole layers between amorphous silica and largely crystalline hafnia", "design": {"dopant": "Dy", "codopant": "Po", "share": 50}, "added_cations_1e14_per_cm2": {"Dy": 3.63, "Po": 3.63}, "method": "Learned potentials made this structure. NEP89 quenched the two films, and PET-MAD relaxed them, and then, with every mass set to 25 u, melted the middle of the stack at 5000 K, held it at 3200 K for 4.5 ps, cooled it to 1400 K in 9 ps and then to 100 K, and relaxed it. r²SCAN in our DFT code at 500 eV (PAW, Γ point, dipole correction) then relaxed it for up to 12 steps, towards 0.12 eV/Å. Atoms tagged 0 stayed where the potentials put them, and those tagged 2 moved as one body. The undoped stacks' and crystalline oxides' values were calculated beforehand in our DFT code, with the same PAW files. A threshold shift is the vacuum step of a blank, which is the same stack with a layer of HfO₂, less this stack's. The learned potential is poor for open 4f shells, so it melted Y in place of Dy, and only the DFT relaxation tells the two apart. There Dy is trivalent, with its 4f electrons held in the core, so their levels are left out of the gap.", "check_against_measurements": "This method missed its check: for six elements, differences between mean shifts were 0.32 V off, where 0.25 was allowed and predicting no change gives 0.44. That supports a large change's direction, and not its size. The other quantities are unchecked. Measured with Dy alone, in other stacks: about −0.25 V from a 1 nm cap, of which an unknown share reached the interface (Van Elshocht et al., Journal of Vacuum Science and Technology B 27, 209, 2009). No measured shift was compared for Po.", "limits": "There is no silicon channel, gate metal or fixed charge, and the layer was put at the interface by hand. The potentials have no explicit long-range electrostatics. PET-MAD's energies favour large dipoles more than r²SCAN's do, so it probably exaggerates differences between layers. The slab's free faces can set its gap. The melt's height is fixed by an assumed volume for each oxide, which the added thickness mostly repeats.", "note": "This is one small glass. Its step scatters from glass to glass by 0.6 to 1.2 V, depending on the layer, so only the mean of many is a prediction. A state's shares are as our DFT code divides it among the atoms, and another division would give other shares.", "caution": "Some of these results are doubtful; see the notes after them.", "zero_of_the_shifts": "The blank only adds HfO₂ to HfO₂, which should shift nothing, yet its vacuum step lies 0.26 ± 0.05 V from that of the stack with no layer, for an unknown cause. So the zero of these shifts is unsure by about that much, and those from the blank were mostly more negative than the measured ones.", "threshold_shift_of_all_cells_V": {"mean": -0.681, "standard_error": 0.073, "cells": 126, "mean_from_the_stack_with_no_layer": -0.402}, "r2SCAN": {"vacuum_step_hafnia_less_silica_eV": 0.56, "slab_gap_eV": 1.744, "highest_filled_state_shares": {"O": 0.94, "Si": 0.0, "Hf": 0.05, "Dy": 0.01, "Po": 0.0}, "lowest_empty_state_shares": {"O": 0.47, "Si": 0.04, "Hf": 0.0, "Dy": 0.02, "Po": 0.46}, "threshold_shift_V": -1.705, "largest_force_left_eV_per_angstrom": 0.073, "dopants": {"Dy": {"effective_coordination_number": 5.15, "oxygen_bond_angstrom": 2.255, "share_of_its_oxygens_on_Si": 0.53, "share_of_its_oxygens_on_Hf": 0.58}, "Po": {"effective_coordination_number": 3.56, "oxygen_bond_angstrom": 2.073, "share_of_its_oxygens_on_Si": 0.73, "share_of_its_oxygens_on_Hf": 0.33}}, "Si_O_Si_bridges": 36, "oxygens_on_one_Si": 24, "O_O_bonds": 0}, "structure_from_the_learned_potentials": {"cell_angstrom": [10.5, 10.5, 29.0], "elements": "O O O O O O O O O Si O O Si Si O Si Si Si O O O O O O O Si O O O O O Si O O O O O O O O O O Si Si Si O Si O O O Si O O O Si Si O O Si Si Si O Si O Si Si O O Si O Si Si O Hf O O Hf Hf Hf O O Hf Hf O O O O Hf O O O O Hf Hf Hf Hf Hf O O O O Hf Hf O O O Hf O Hf O O O Hf Hf O O Hf O O Hf O Hf O O O Hf Hf O O O O O O Hf O O O O O O O O O O O O Dy Po Dy O Dy O Po O O O Po Dy O O O O O Po O O", "tags": "0110111011010100010100100010011100100001110011011111110100010000010011112111221212211112112211111122211222221222112122222212122111112212221211111111111111111111111111", "positions_angstrom": [[2.528, 2.356, 7.651], [3.357, 5.293, 12.804], [9.586, 10.5, 10.554], [9.384, 2.866, 5.378], [8.159, 8.225, 17.101], [8.363, 5.882, 15.287], [7.645, 1.508, 12.288], [5.701, 1.542, 8.036], [7.768, 3.008, 14.929], [1.675, 7.426, 9.864], [9.777, 0.232, 5.647], [1.83, 5.948, 10.546], [1.121, 2.605, 8.425], [1.929, 1.842, 11.306], [4.651, 5.591, 5.108], [5.046, 5.304, 8.262], [5.757, 1.38, 6.423], [10.393, 9.646, 9.424], [10.267, 6.33, 7.463], [2.39, 3.402, 11.564], [6.161, 8.542, 7.765], [0.676, 4.146, 8.268], [5.938, 3.536, 12.698], [8.3, 8.687, 6.096], [2.06, 7.514, 8.248], [2.782, 2.344, 6.032], [2.499, 8.492, 10.77], [6.246, 7.569, 5.322], [6.214, 5.723, 7.23], [6.42, 8.491, 10.328], [0.114, 8.054, 9.932], [8.64, 6.733, 16.699], [2.756, 3.814, 5.344], [6.211, 10.37, 5.949], [5.542, 1.874, 10.698], [10.495, 1.789, 7.583], [9.468, 9.701, 8.102], [2.093, 6.323, 5.939], [4.251, 1.66, 5.81], [4.186, 9.422, 9.149], [0.991, 2.136, 9.962], [3.043, 0.746, 10.806], [6.706, 8.83, 6.268], [8.045, 3.649, 5.964], [2.858, 9.873, 9.951], [2.57, 1.779, 15.345], [3.29, 5.213, 5.927], [7.34, 6.784, 12.148], [0.065, 10.494, 15.672], [4.806, 6.691, 9.132], [1.794, 2.935, 16.177], [5.569, 4.006, 9.111], [5.246, 1.123, 13.341], [0.692, 5.252, 12.772], [1.117, 7.121, 6.977], [6.054, 1.96, 12.248], [1.428, 1.684, 5.383], [7.371, 4.934, 5.136], [9.78, 4.975, 8.229], [2.035, 4.998, 11.896], [6.162, 5.963, 5.625], [6.855, 2.518, 5.988], [9.676, 9.382, 6.531], [8.59, 4.231, 7.404], [10.389, 1.69, 5.951], [5.363, 8.256, 9.125], [3.717, 4.89, 7.457], [0.492, 8.458, 6.286], [2.504, 6.95, 16.77], [9.183, 5.156, 9.734], [6.108, 2.473, 9.304], [6.402, 8.18, 11.945], [3.5, 9.054, 23.892], [3.608, 4.217, 18.635], [2.178, 5.79, 17.922], [3.404, 7.951, 19.904], [1.751, 2.653, 23.462], [1.751, 7.902, 23.459], [6.96, 4.126, 18.67], [7.002, 6.613, 23.828], [3.423, 2.707, 19.963], [3.5, 5.238, 22.361], [5.251, 7.901, 23.46], [2.203, 2.971, 17.735], [10.48, 2.678, 19.532], [5.285, 5.504, 18.458], [7.105, 5.487, 20.271], [0.004, 10.488, 22.361], [0.032, 5.558, 20.27], [4.067, 6.925, 16.446], [10.498, 3.804, 23.885], [5.25, 9.368, 22.072], [1.582, 1.583, 19.701], [5.25, 1.609, 19.746], [5.376, 7.024, 19.715], [7.276, 4.576, 14.086], [5.948, 9.959, 14.492], [8.818, 0.194, 18.122], [0.002, 6.614, 23.828], [3.502, 1.364, 23.834], [1.751, 4.118, 22.07], [6.913, 9.628, 18.169], [3.528, 9.557, 18.609], [8.753, 9.372, 22.068], [1.753, 1.391, 21.88], [8.754, 6.643, 21.874], [8.751, 2.651, 23.455], [0.002, 9.056, 23.886], [8.829, 1.579, 19.687], [6.998, 3.802, 23.881], [5.248, 1.389, 21.874], [7.002, 1.362, 23.825], [8.838, 6.748, 19.794], [1.658, 6.777, 19.749], [5.251, 6.64, 21.876], [8.27, 5.757, 17.987], [5.249, 2.652, 23.455], [8.75, 4.121, 22.067], [8.756, 1.392, 21.872], [0.0, 5.237, 22.36], [1.753, 6.64, 21.877], [7.001, 10.486, 22.359], [10.489, 0.278, 20.304], [3.501, 3.805, 23.888], [1.82, 6.964, 15.285], [7.0, 5.238, 22.36], [3.501, 10.487, 22.365], [7.009, 2.766, 20.145], [5.126, 0.34, 18.159], [5.254, 8.41, 18.247], [3.318, 5.401, 20.248], [3.582, 0.184, 20.269], [1.754, 9.366, 22.068], [8.752, 7.904, 23.456], [6.944, 0.209, 20.042], [3.501, 6.613, 23.832], [0.001, 1.363, 23.832], [5.248, 4.119, 22.066], [1.811, 0.201, 18.253], [7.001, 9.054, 23.885], [5.275, 3.062, 18.224], [7.761, 2.389, 9.463], [10.458, 7.92, 19.377], [2.455, 4.299, 15.415], [4.899, 7.805, 12.309], [5.35, 4.98, 14.774], [8.839, 1.578, 16.204], [9.225, 6.129, 11.569], [0.016, 9.278, 17.558], [1.131, 1.235, 12.54], [1.774, 0.098, 14.427], [8.613, 4.442, 12.458], [4.011, 3.676, 14.003], [0.212, 3.174, 15.878], [7.245, 8.033, 19.677], [3.813, 9.463, 14.581], [4.209, 7.349, 14.368], [0.358, 5.361, 15.131], [10.245, 6.88, 16.634], [6.969, 9.407, 12.818], [8.264, 2.775, 17.934], [6.024, 8.004, 14.919], [1.442, 10.125, 9.112], [9.073, 1.98, 10.979], [2.101, 8.298, 17.597], [6.997, 0.078, 16.036]]}, "structure_after_r2SCAN": {"cell_angstrom": [10.5, 10.5, 29.0], "elements": "O O O O O O O O O Si O O Si Si O Si Si Si O O O O O O O Si O O O O O Si O O O O O O O O O O Si Si Si O Si O O O Si O O O Si Si O O Si Si Si O Si O Si Si O O Si O Si Si O Hf O O Hf Hf Hf O O Hf Hf O O O O Hf O O O O Hf Hf Hf Hf Hf O O O O Hf Hf O O O Hf O Hf O O O Hf Hf O O Hf O O Hf O Hf O O O Hf Hf O O O O O O Hf O O O O O O O O O O O O Dy Po Dy O Dy O Po O O O Po Dy O O O O O Po O O", "tags": "0110111011010100010100100010011100100001110011011111110100010000010011112111221212211112112211111122211222221222112122222212122111112212221211111111111111111111111111", "positions_angstrom": [[2.528, 2.356, 7.651], [3.215, 5.337, 12.688], [9.524, 10.503, 10.548], [9.384, 2.866, 5.378], [7.998, 8.567, 16.83], [8.219, 6.264, 14.932], [7.537, 1.668, 12.335], [5.701, 1.542, 8.036], [7.508, 3.43, 14.739], [1.622, 7.417, 9.845], [9.777, 0.232, 5.647], [1.741, 5.91, 10.453], [1.121, 2.605, 8.425], [1.828, 1.803, 11.324], [4.651, 5.591, 5.108], [5.046, 5.304, 8.262], [5.757, 1.38, 6.423], [10.361, 9.646, 9.446], [10.267, 6.33, 7.463], [2.263, 3.367, 11.613], [6.161, 8.542, 7.765], [0.676, 4.146, 8.268], [5.732, 3.726, 12.533], [8.3, 8.687, 6.096], [2.06, 7.514, 8.248], [2.782, 2.344, 6.032], [2.431, 8.447, 10.8], [6.246, 7.569, 5.322], [6.214, 5.723, 7.23], [6.551, 8.437, 10.246], [0.068, 8.046, 9.916], [8.434, 7.075, 16.399], [2.756, 3.814, 5.344], [6.211, 10.37, 5.949], [5.512, 1.899, 10.65], [10.495, 1.789, 7.583], [9.468, 9.701, 8.102], [2.093, 6.323, 5.939], [4.251, 1.66, 5.81], [4.19, 9.394, 9.244], [0.96, 2.126, 9.947], [2.978, 0.718, 10.879], [6.706, 8.83, 6.268], [8.045, 3.649, 5.964], [2.84, 9.836, 10.024], [2.324, 1.93, 15.162], [3.29, 5.213, 5.927], [7.252, 6.814, 12.176], [-0.301, 10.832, 15.558], [4.809, 6.686, 9.129], [1.52, 3.105, 15.93], [5.587, 4.013, 9.085], [5.09, 1.301, 13.252], [0.511, 5.264, 12.612], [1.117, 7.121, 6.977], [5.943, 2.142, 12.206], [1.428, 1.684, 5.383], [7.371, 4.934, 5.136], [9.78, 4.975, 8.229], [1.902, 4.983, 11.82], [6.162, 5.963, 5.625], [6.855, 2.518, 5.988], [9.676, 9.382, 6.531], [8.59, 4.231, 7.404], [10.389, 1.69, 5.951], [5.388, 8.245, 9.144], [3.717, 4.89, 7.457], [0.492, 8.458, 6.286], [2.098, 7.339, 16.386], [9.189, 5.182, 9.717], [6.128, 2.484, 9.286], [6.388, 8.239, 11.878], [3.18, 9.353, 23.514], [3.308, 4.564, 18.267], [1.826, 6.185, 17.551], [3.021, 8.271, 19.42], [1.432, 2.952, 23.084], [1.432, 8.201, 23.081], [6.629, 4.454, 18.279], [6.683, 6.912, 23.45], [3.164, 3.075, 19.63], [3.181, 5.537, 21.983], [4.932, 8.2, 23.082], [1.838, 3.289, 17.492], [10.19, 3.038, 19.316], [4.959, 5.838, 18.076], [6.783, 5.804, 19.882], [-0.315, 10.788, 21.983], [-0.318, 5.84, 19.879], [3.682, 7.207, 16.135], [10.179, 4.103, 23.507], [4.93, 9.668, 21.694], [1.326, 1.98, 19.388], [4.942, 1.931, 19.385], [5.038, 7.333, 19.348], [7.014, 4.963, 13.849], [5.765, 10.065, 14.255], [8.425, 0.612, 17.82], [-0.318, 6.914, 23.45], [3.183, 1.663, 23.456], [1.432, 4.417, 21.692], [6.623, 9.93, 17.89], [3.248, 9.897, 18.206], [8.434, 9.672, 21.69], [1.434, 1.69, 21.502], [8.435, 6.942, 21.496], [8.432, 2.95, 23.076], [-0.318, 9.355, 23.508], [8.514, 1.99, 19.364], [6.679, 4.101, 23.503], [4.928, 1.689, 21.496], [6.683, 1.662, 23.447], [8.507, 7.053, 19.43], [1.306, 7.03, 19.439], [4.932, 6.94, 21.498], [7.885, 6.091, 17.607], [4.93, 2.951, 23.077], [8.431, 4.42, 21.689], [8.437, 1.692, 21.494], [-0.319, 5.536, 21.982], [1.434, 6.939, 21.498], [6.682, 10.785, 21.981], [10.198, 0.551, 19.812], [3.182, 4.104, 23.509], [1.491, 7.191, 14.861], [6.681, 5.537, 21.981], [3.182, 10.786, 21.987], [6.672, 3.101, 19.76], [4.846, 0.667, 17.785], [4.962, 8.722, 17.88], [3.024, 5.738, 19.866], [3.282, 0.506, 19.88], [1.434, 9.665, 21.69], [8.433, 8.204, 23.078], [6.608, 0.521, 19.716], [3.181, 6.912, 23.453], [-0.318, 1.662, 23.453], [4.929, 4.418, 21.687], [1.586, 0.635, 17.893], [6.682, 9.353, 23.507], [4.945, 3.383, 17.807], [7.772, 2.392, 9.47], [10.181, 8.228, 19.099], [2.255, 4.459, 15.206], [4.835, 7.999, 12.096], [5.12, 5.216, 14.654], [8.517, 1.854, 15.912], [9.15, 6.146, 11.523], [-0.245, 9.88, 17.645], [0.932, 1.202, 12.486], [1.48, 0.126, 14.493], [8.462, 4.489, 12.301], [3.872, 3.82, 13.968], [-0.036, 3.346, 15.565], [6.924, 8.35, 19.34], [3.617, 9.634, 14.359], [3.95, 7.556, 14.128], [0.065, 5.535, 14.996], [10.035, 7.004, 16.475], [6.952, 9.513, 12.686], [8.02, 3.165, 17.603], [5.807, 8.093, 14.692], [1.429, 10.103, 9.164], [8.997, 1.955, 11.034], [1.783, 8.836, 16.949], [6.733, 0.314, 15.743]]}, "notes_on_the_results": {"known_limit": "Where our DFT code holds a lanthanide's 4f shell in the core, it uses pslibrary's PAW files with an added f projector. That projector was set by agreement with VASP, so a repeat in VASP isn't wholly independent. "}, "run_times": ["melt and quench of 2 cells with the learned potential PET-MAD, 64 runs (166 atoms): 2,064 to 7,037 s each on 4 vCPUs (AMD EPYC, Intel Xeon).", "r²SCAN relaxation in our DFT code, 128 runs (166 atoms): 518 to 2,985 s each on 16 vCPUs (AMD EPYC, Intel Xeon).", "HSE06 single point in our DFT code, 4 runs (166 atoms): 875 to 1,582 s each on 16 vCPUs (AMD EPYC, Intel Xeon)."]}